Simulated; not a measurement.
{"formula": "VO(AsO4)", "space_group": "P2_1/c", "property": "quasiparticle band gap", "method": {"name": "G₀W₀ from r²SCAN with the DFT code's correction for the incomplete basis, without phonons or spin–orbit coupling, but for the values that name the coupling", "program": "The DFT code, with the basis correction from", "known_error": "In our tests on 28 compounds of Ti, V or Cr, G₀W₀ from r²SCAN with the basis correction and the self-energy's diagonal alone missed 9 measured band gaps by 0.3 eV on average (by 6% in the median) and by 0.9 at worst, and was too wide in 7 and too narrow in 2. It lay from 0.27 eV below to 2.61 eV above the 19 measured optical gaps, which excitons can lower, and differed from them by 32% in the median. Spin–orbit coupling was included in 24 of those tests."}, "notes": ["For the gap with spin–orbit coupling, each band edge is moved as the coupling moves it in r²SCAN.", "Excitons absorb light below this gap: by some tens of meV in a covalent semiconductor, by up to several tenths of an eV in an oxide, and by 1 to 4 eV where molecular ions or separate groups, such as NO₂⁻ or VO₄³⁻, hold them.", "Coordinates of k are in the reciprocal axes of the conventional cell.", "The remaining notes are on the crystal's structure and ground state.", "The crystal lies 7 meV per atom above another structure of this formula, one built by analogy with a form of VPO₅, in space group Cc.", "A real form can lie above another if it is made at high pressure or temperature. DFT can also misrank two forms, as r²SCAN puts rutile above anatase, and hcp Co above bcc."], "caution": "Some of these results are doubtful; see the notes after them.", "values": {"band_gap_eV": 4.14, "gap_type": "indirect, but nearly direct", "valence_top_at": "zone-boundary point k = (0, 0.5, 0.5)", "conduction_bottom_at": "zone-boundary point k = (0.5, 0, 0)", "least_direct_gap_eV": 4.16, "least_direct_gap_at": "zone-boundary point k = (0.5, 0, 0)", "numerical_error_eV": 0.25, "quasiparticle_weight_at_valence_top": 0.73, "quasiparticle_weight_at_conduction_bottom": 0.72, "gap_between_the_same_states_in_r²SCAN_eV": 2.65, "gap_between_the_same_states_with_bare_exchange_eV": 15.6, "band_gap_with_spin_orbit_eV": 4.14, "least_direct_gap_with_spin_orbit_eV": 4.16}, "structure": {"cell": {"a": 6.329, "b": 8.477, "c": 8.95, "beta": 134.82}, "sites": [["V", "4e", 0.1228, 0.1769, 0.157], ["As", "4e", 0.3781, 0.7478, 0.8434], ["O", "4e", 0.1099, 0.14, 0.6408], ["O", "4e", 0.128, 0.6211, 0.64], ["O", "4e", 0.2163, 0.6344, 0.3905], ["O", "4e", 0.3514, 0.1388, 0.4414], ["O", "4e", 0.4638, 0.1358, 0.2084]], "relaxed_in": "r²SCAN", "starting_structure": "a measured one from the Crystallography Open Database"}, "ground_state": {"method": "r²SCAN", "program": "dft", "energy_above_hull_meV_per_atom": 7, "band_gap_eV": 2.64, "magnetic_order": "none"}, "notes_on_the_results": {"notes": ["Other k-points, in another valley or along a flat band, lie so near an edge in energy that whether the gap is direct is too close to tell. Taken at face value, the valence band is about as high at a point near k = (0.23, 0.06, −0.07) as at the zone-boundary point k = (0, 0.5, 0.5), and the conduction band is 0.02 eV higher at a point near k = (0.5, 0, −0.3) than at the zone-boundary point k = (0.5, 0, 0).", "In r²SCAN the valence-band top is at a point near k = (0.23, 0.06, −0.07), where G₀W₀'s band is too near its own top to tell which is higher.", "On 16 k-points, with the screening and the empty bands cut off at 100 eV, G₀W₀'s gap is an unconverged 4.41 eV between the final edge states. Extrapolating the mesh, from 8 and 16 points, changes that by −0.01 eV. The DFT code's own correction for the incomplete basis, taken from two further runs on that finer mesh, one without it and one with it and with the program's own choice of bands and screening cutoff, changes it by −0.26 eV. The numerical error is about ±0.25 eV, mostly from the basis. The basis's share of that error isn't measured for this crystal, but is taken as 40% of the correction, and at least 0.25 eV.", "The compact d levels of V converge very slowly with the basis in GW, so where they form a band edge, the gap rests on the DFT code's correction for that basis, and may be off by a few tenths of an eV. Its accuracy isn't established for V, where the error may be larger.", "Spin–orbit coupling changes r²SCAN's gap by under 0.02 eV.", "As is usual, this G₀W₀ takes only the self-energy's diagonal, and linearises the quasiparticle equation. The weights Z are from the runs without the basis correction.", "The DFT code gives the quasiparticle levels and their correction for the basis, and our own scripts extrapolate them in k-points and interpolate them onto a denser mesh of k-points."]}, "run_times": {"this_property": ["G₀W₀@r²SCAN quasiparticle energies with their ground state, 2 runs (28 atoms, 889 bands, 100 eV screening cutoff): 21 s (8 k-points) and 46 s (16 k-points) on 16 vCPUs (AMD EPYC).", "r²SCAN single point with band energies, 2 runs (28 atoms, 36 k-points): 16 s (bands at 4 k-points) and 17 s (bands at 2 k-points) on 4 vCPUs (AMD EPYC).", "G₀W₀@r²SCAN quasiparticle energies without the basis correction, with their ground state (28 atoms, 16 k-points, 889 bands, 100 eV screening cutoff): 3.9 min on 4 vCPUs (Intel Xeon).", "G₀W₀@r²SCAN quasiparticle energies with the basis correction, with their ground state (28 atoms, 16 k-points, 605 bands, 101 eV screening cutoff): 4.2 min on 4 vCPUs (Intel Xeon).", "r²SCAN+SOC single point with band energies (28 atoms, 36 k-points, with a search for the band edges over many further k-points): 24 s on 16 vCPUs (AMD EPYC).", "Together these used 59 vCPU-minutes."]}}